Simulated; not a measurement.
{"formula": "PdSbO4", "space_group": "P2/c", "property": "orbital make-up of the electronic states", "method": {"name": "r²SCAN, with Löwdin's projections of the states", "program": "our DFT code", "known_error": "In our tests on 61 crystals, our DFT code and VASP agreed within 0.05 eV on a centre and 1 point on a share nine times in ten, but another choice of orbitals often changes a share by 10 to 60% of itself, and typically moves a centre by 0.1 eV, or by 0.3 for an early metal's d and 0.7 for a metal's p."}, "notes": ["Our DFT code projects the states on free atoms' orbitals, made orthogonal by Löwdin's method, and our own script averages over energy, so counts and shares are approximate.", "A shell's centre is the mean energy of the middle 80% of its filled states, over all its element's atoms, and its marks are the means around their 10% and 90% points. Its count includes its share of the bonds, so a formally empty shell has one too.", "What a shell has below the lowest energy that is counted, as in the 2s bands of N, O and F, is left out, so its count can be short.", "Energies are from the valence-band top, and states are counted down to −12 eV, or −17 for Sb 5s. A shell may have gaps between its marks, so its centre is a mean and needn't be a level. Weight in a distant band can pull a mark far out, and the centre too.", "The shares of the highest filled and the lowest empty state are means over any states that are degenerate with them. Those within 0.3 eV can differ, since a flatter band nearby can outweigh that state.", "The rest of the states lies in shells that aren't named, such as most elements' outer s, or in no orbital, as between the atoms. Most metals' empty p shells aren't projected on, so their neighbours' counts and shares take in part of that weight.", "These states are calculated without spin–orbit coupling, which would split Sb 5p.", "The remaining notes are on the crystal's structure and ground state.", "r²SCAN can choose the wrong magnetic order, or give one to a crystal that really has none."], "caution": "The crystal's structure or ground state is in some doubt; see the notes after the results.", "values": {"filled_shells": {"Pd 4d": {"electrons_per_atom": 8.1, "centre_eV": -3.62, "lower_mark_eV": -6.7, "upper_mark_eV": -1.2}, "Sb 5s": {"electrons_per_atom": 0.7, "centre_eV": -9.69, "lower_mark_eV": -10.6, "upper_mark_eV": -5.6}, "Sb 5p": {"electrons_per_atom": 1.1, "centre_eV": -6.31, "lower_mark_eV": -7.5, "upper_mark_eV": -3.2}, "O 2p": {"electrons_per_atom": 5.0, "centre_eV": -4.32, "lower_mark_eV": -7.6, "upper_mark_eV": -1.7}}, "shares_within_0.3_eV_of_the_valence_band_top_percent": {"Pd 4d": 46, "O 2p": 44, "Sb 5p": 1, "Sb 5s": 1, "the rest": 8}, "shares_within_0.3_eV_of_the_conduction_band_bottom_percent": {"Pd 4d": 49, "O 2p": 37, "Sb 5p": 2, "Sb 5s": 1, "the rest": 10}, "shares_of_the_highest_filled_state_percent": {"O 2p": 50, "Pd 4d": 43, "Sb 5p": 1, "the rest": 6}, "shares_of_the_lowest_empty_state_percent": {"Pd 4d": 53, "O 2p": 31, "Sb 5p": 3, "Sb 5s": 2, "the rest": 12}}, "structure": {"cell": {"a": 4.647, "b": 5.758, "c": 5.177, "beta": 93.55}, "sites": [["Pd", "2e", 0, 0.1539, 0.25], ["Sb", "2f", 0.5, 0.6548, 0.25], ["O", "4g", 0.2386, 0.114, 0.5818], ["O", "4g", 0.2758, 0.3941, 0.0641]], "relaxed_in": "r²SCAN", "starting_structure": "a calculated one from the Open Quantum Materials Database"}, "ground_state": {"method": "r²SCAN", "program": "our DFT code", "energy_above_hull_meV_per_atom": 43, "magnetic_order": "antiferromagnetic"}, "notes_on_the_results": {"notes": ["The remaining notes are on the crystal's structure and ground state.", "The crystal lies 43 meV per atom above another structure of this formula, one from OQMD in space group I4_1md.", "Without a U, the gap in r²SCAN of a compound with moments on an open d shell can be several times too narrow."]}, "run_times": {"this_property": ["Our DFT code, r²SCAN single point with density of states (24 atoms, 120 k-points, 660-point k-mesh for the density of states, spin-polarised): 1.7 min on 16 vCPUs (Intel Xeon)."]}}